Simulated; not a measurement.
{"formula": "CuScHfSe4", "space_group": "Imma", "property": "relaxed structure and formation energy", "method": {"name": "r²SCAN", "program": "dft", "known_error": "On compounds other than oxides and halides in our tests, it missed measured formation enthalpies by 0.06 eV per atom and volumes by 1.6% on average. Its competing phases and elements may have used any of our builds. Put on one zero, their energies agreed within 0.13 meV per atom in nine of ten, but about one magnetic run in fifty ended in another state."}, "notes": ["A learned potential took the relaxation's first steps, and DFT finished it. No distortion of lower symmetry was looked for, except any that an order of spins or orbitals brings, so the crystal may be unstable against one.", "The values with spin–orbit coupling rest on a further run, with no atom moved. All the others leave it out.", "The hull is built from a list of measured and predicted phases of these elements, in the same method. Most of those were relaxed by a learned potential and then loosely by DFT, which in a few left the potential's cell as it was.", "In our tests the cohesive energies of 22 transition metals missed by 0.4 eV per atom on average, and a compound carries its elements' errors in proportion.", "A label such as Se1 counts that element's sites, in the structure's order.", "Our list of phases has no other structure of this formula, so none was compared.", "r²SCAN puts Cu's and Ag's filled d levels too high, so such a compound's gap is typically 0.6 to 1.1 eV too narrow, and can close."], "caution": "Some of these results are doubtful; see the notes after them.", "structure": {"cell": {"a": 7.692, "b": 7.707, "c": 10.906}, "sites": [["Cu", "4e", 0, 0.25, 0.6198], ["Sc", "4a", 0, 0, 0], ["Hf", "4c", 0.25, 0.25, 0.25], ["Se", "8h", 0, 0.0066, 0.2494], ["Se", "8i", 0.2443, 0.25, 0.0062]], "relaxed_in": "r²SCAN", "before_relaxation": {"source": "a calculated one from the Alexandria database", "space_group": "Imma", "cell": {"a": 7.723, "b": 7.761, "c": 10.969}, "sites": [["Cu", "4e", 0, 0.25, 0.6204], ["Sc", "4a", 0, 0, 0], ["Hf", "4c", 0.25, 0.25, 0.25], ["Se", "8h", 0, 0.0072, 0.2493], ["Se", "8i", 0.2441, 0.25, 0.0064]]}}, "values": {"formation_energy_eV_per_atom": -1.414, "energy_above_hull_meV_per_atom": 0, "cohesive_energy_eV_per_atom": 4.9, "band_gap_eV": 0.0, "states_at_fermi_level_per_eV_per_atom": 0.007, "unenhanced_sommerfeld_coefficient_mJ_per_K2_per_mol_of_atoms": 0.017, "density_g_per_cm3": 6.19, "volume_Å3_per_atom": 23.09, "magnetic_order": "none", "formation_energy_with_spin_orbit_eV_per_atom": -1.412, "band_gap_with_spin_orbit_eV": 0.0, "states_at_fermi_level_with_spin_orbit_per_eV_per_atom": 0.007, "dimensions_of_bonding": 3, "is_polar": false, "nearest_neighbours_Å": {"Cu–Se": 2.4, "Hf–Se": 2.66, "Sc–Se": 2.69}, "neighbours": {"Cu": "4 Se (2 at 2.40 and 2 at 2.44 Å) [CuSe₄ tetrahedron]", "Sc": "6 Se (4 at 2.69 and 2 at 2.72 Å) [ScSe₆ octahedron]", "Hf": "6 Se (2 at 2.66 and 4 at 2.69 Å) [HfSe₆ octahedron]", "Se1": "1 Cu at 2.44 Å, 2 Hf at 2.69 Å and 1 Sc at 2.72 Å", "Se2": "1 Cu at 2.40 Å, 1 Hf at 2.66 Å and 2 Sc at 2.69 Å"}, "shortest_distances_of_other_pairs_Å": {"Hf–Hf": 3.85, "Sc–Hf": 3.85, "Sc–Sc": 3.85}, "lowest_mixture_of_other_formulas": [{"formula": "CuScSe2", "space_group": "C2/m", "share_of_atoms": 0.571, "formation_energy_eV_per_atom": -1.293, "structure_is_from": "the Materials Project"}, {"formula": "HfSe2", "space_group": "P-3m1", "share_of_atoms": 0.429, "formation_energy_eV_per_atom": -1.554, "structure_is_from": "the Materials Project"}], "energy_above_that_mixture_meV_per_atom": -9}, "notes_on_the_results": {"notes": ["The states at the Fermi level are averaged over about 0.1 eV. The mesh of k-points doesn't resolve so few, so they and the Sommerfeld coefficient are only rough.", "Through its 4 Se, Cu shares corners with 6 Sc and 6 Hf. Through its 6 Se, Sc shares edges with 2 Sc and 4 Hf, and corners with 6 Cu. Through its 6 Se, Hf shares edges with 4 Sc and 2 Hf, and corners with 6 Cu.", "The formation energy is relative to fcc Cu, hcp Sc (ferromagnetic in r²SCAN, unlike the real metal; the moments lower that metal by about 40 meV per Sc atom), hcp Hf and trigonal Se.", "The relaxed crystal is itself among the listed phases, one from Alexandria.", "No lower state came from starting with parallel spins.", "Any gap is under 0.05 eV, as the valence and conduction bands touch or nearly do. They are at most 0.02 eV apart.", "With spin–orbit coupling any gap is at most 0.04 eV."]}, "run_times": {"relaxation_and_ground_state": ["The learned potential PET-MAD, first guess at the structure, which DFT may not use (14 atoms): 11 s on 4 vCPUs (AMD EPYC).", "r²SCAN single point, 2 runs (14 atoms): 15 s (5×5×5 k-mesh, light settings) and 19 s (3×3×3 k-mesh, spin-polarised) on 4 vCPUs (AMD EPYC).", "r²SCAN single point, 3 runs (14 atoms): from 12 s (5×5×5 k-mesh, spin-polarised, light settings) to 15 s (300 k-points) on 16 vCPUs (AMD EPYC), summing to 41 s.", "r²SCAN relaxation (14 atoms, 5×5×5 k-mesh, 4 steps): 14 s on 16 vCPUs (AMD EPYC).", "r²SCAN single point with band energies, 2 runs (14 atoms, 5×5×5 k-mesh): 21 s (bands at 153 k-points) and 30 s (bands at 369 k-points) on 16 vCPUs (AMD EPYC).", "r²SCAN single point with band energies (14 atoms, 5×5×5 k-mesh, bands at 4 k-points): 24 s on 4 vCPUs (AMD EPYC).", "r²SCAN single point with density of states (14 atoms, 4×4×4 k-mesh, 8×8×8 k-mesh for the density of states): 18 s on 16 vCPUs (AMD EPYC).", "r²SCAN+SOC single point with density of states (14 atoms, 4×4×4 k-mesh, 8×8×8 k-mesh for the density of states): 5.8 min on 16 vCPUs (AMD EPYC).", "r²SCAN+SOC single point with band energies (14 atoms, 4×4×4 k-mesh, bands at 10 k-points): 29 s on 16 vCPUs (AMD EPYC).", "Together these used 2.3 vCPU-hours."]}}